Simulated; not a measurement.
{"material": "amorphous Si₆₅Na₃₀B₅ oxide", "nominal_atomic_percent": {"B": 1.98, "Na": 11.88, "O": 60.4, "Si": 25.74}, "how_its_cells_were_made": "The learned potential PET-MAD-S 1.6 cooled 6 melts of about 101 atoms (starting temperature 4100 to 4500 K) at 110 to 120 K/ps, with its pressure corrected to DFT's, to 45% of their starting temperature, and then to 300 K in a few ps. VASP, in r²SCAN+rVV10 without spin, then relaxed each glass's atoms and volume at 0 K. Springs kept the hot anions from pairing. So fast a quench leaves more disorder than a real glass has, and the composition may really crystallise or unmix.", "cell": "Number 6 of 6. One cell's values scatter about the glass's.", "atoms_in_the_cell": {"B": 2, "Na": 12, "O": 61, "Si": 26}, "structure": {"method": "A learned potential's quench, last relaxed in r²SCAN+rVV10 by our DFT code.", "cubic_cell_side_angstrom": 11.45, "positions_angstrom": {"B": [[2.18, 2.91, 9.03], [10.65, 5.96, 2.72]], "Na": [[7.65, 10.0, 8.24], [3.18, 3.63, 5.03], [3.14, 6.5, 6.59], [9.83, 1.88, 8.32], [6.29, 9.18, 5.54], [7.67, 5.17, 11.24], [9.06, 7.59, 5.45], [4.54, 0.4, 6.82], [8.06, 1.93, 2.44], [1.37, 8.28, 2.32], [1.18, 7.32, 9.76], [2.75, 9.17, 4.95]], "O": [[5.75, 2.86, 10.08], [1.26, 4.74, 5.7], [7.22, 1.15, 0.19], [5.09, 4.0, 3.41], [4.35, 10.06, 9.36], [2.01, 0.03, 7.86], [11.25, 5.48, 10.07], [1.22, 2.48, 8.16], [5.62, 8.02, 2.26], [6.89, 3.94, 5.22], [4.67, 5.41, 5.57], [8.73, 3.6, 1.07], [8.86, 10.55, 11.34], [1.63, 5.7, 0.27], [4.28, 7.49, 8.48], [0.15, 5.27, 3.35], [4.74, 0.58, 11.08], [2.4, 10.99, 11.01], [2.18, 8.94, 8.35], [1.72, 7.18, 4.42], [9.33, 11.39, 6.82], [8.23, 9.38, 4.2], [8.11, 2.24, 6.7], [6.0, 5.39, 1.39], [0.09, 9.94, 7.0], [4.11, 6.28, 10.79], [3.32, 7.22, 1.58], [7.54, 7.53, 7.23], [5.68, 2.86, 7.42], [3.47, 2.47, 8.82], [2.81, 1.73, 6.01], [1.28, 8.62, 0.07], [7.88, 7.07, 1.5], [11.41, 10.83, 0.73], [4.53, 4.85, 8.68], [5.47, 2.69, 1.19], [6.47, 6.37, 9.47], [9.39, 3.72, 9.92], [10.42, 6.17, 1.37], [0.17, 1.03, 6.31], [9.74, 1.5, 11.13], [7.51, 4.76, 7.64], [3.59, 4.54, 1.29], [4.45, 9.45, 0.43], [8.33, 0.64, 4.54], [10.61, 4.53, 7.7], [8.13, 0.53, 9.19], [1.91, 3.73, 10.08], [0.32, 10.29, 9.62], [11.02, 6.38, 5.87], [6.66, 6.14, 3.79], [8.99, 6.22, 9.09], [4.23, 9.44, 6.71], [1.38, 6.08, 7.96], [6.69, 11.3, 6.52], [3.38, 9.47, 2.9], [9.33, 11.18, 2.39], [9.8, 6.89, 3.4], [9.95, 8.8, 1.49], [11.34, 3.5, 0.29], [10.56, 10.64, 4.63]], "Si": [[9.04, 10.7, 3.94], [0.81, 4.55, 10.94], [8.45, 0.56, 10.71], [10.78, 11.11, 6.15], [1.02, 10.11, 11.13], [1.64, 1.38, 6.97], [9.91, 10.39, 1.1], [3.97, 10.61, 10.86], [7.58, 6.31, 8.22], [10.04, 4.99, 9.15], [1.13, 10.18, 8.23], [9.77, 3.1, 0.01], [4.84, 6.27, 9.36], [0.74, 6.01, 4.72], [7.05, 3.47, 6.76], [5.05, 4.11, 1.81], [4.87, 3.27, 8.77], [5.78, 4.96, 4.58], [3.83, 9.04, 8.18], [3.18, 5.96, 0.62], [4.15, 8.64, 1.83], [7.98, 0.67, 6.17], [9.39, 7.38, 1.88], [5.77, 1.78, 11.32], [0.37, 5.41, 6.98], [6.5, 6.69, 2.28]]}}, "density": {"method": "The volume that VASP's r²SCAN+rVV10 gave after the learned potential's quench.", "known_error": "It was 4% from the measured density (root mean square) in 45 oxide glasses and dense films.", "g_per_cm3": 2.22}, "thermal_conductivity": {"method": "Calculated by the harmonic theory of Allen and Feldman, in r²SCAN+rVV10 without spin, by our plane-wave PAW DFT code. That relaxed the cell's atoms again at its volume, to 0.003 eV/Å, and found its force constants by perturbation theory, at 500 eV and Γ. They were interpolated to 4×4×4 wavevectors, with the long-ranged forces of the Born charges. A mode's diffusivity sums its couplings to the others by the heat flux, and we gave that sum's delta function a Gaussian's standard deviation of 1.3 meV, which is four spacings of the lower half of the modes. The modes have Bose–Einstein statistics, and the structure is frozen at every temperature. Anharmonicity, the long free paths of sound waves, any electrons' heat and a film's interfaces are left out.", "known_error": "It usually reads low, and it failed its check on films. For about 55 bulk oxide glasses at room temperature, it gave a median 0.8 of the measured value, and 0.65 to 1.1 for eight in ten. About a quarter of those were measured as diffusivities, which we multiplied by our own heat capacities. For 19 oxide and nitride films the median was 0.8 too, but that range was 0.5 to 1.6, and it predicted the changes between one laboratory's films no better than assuming none. In–Zn and In–Ga–Zn oxides read 0.45 to 0.75, and no oxide of Hf or Zr could be checked. Other temperatures are nearly unchecked, and the cold values can be much lower still, as Si₃N₄'s was at 100 K.", "at_300_k_w_per_m_k": 0.729, "along_x_y_and_z_at_300_k_w_per_m_k": [0.777, 0.665, 0.745], "by_temperature_w_per_m_k": {"100 K": 0.395, "150 K": 0.527, "200 K": 0.617, "250 K": 0.681, "300 K": 0.729, "400 K": 0.796, "500 K": 0.838, "600 K": 0.866}}, "dielectric_response": {"method": "Perturbation theory in r²SCAN+rVV10 by our DFT code, on a shifted 2×2×2 mesh, with the ions' part from the harmonic modes at Γ. One soft mode can dominate that part in a cell.", "known_error": "These weren't themselves checked against measurements. In 356 oxide cells both constants were a median 2% above those of a method in VASP, whose static constant erred by about 25% against measured oxides. That one was 1.6 to 1.8 times too high for five of nine films with much La or Zr, and only 0.4 to 0.6 of the four highest measured constants, those of Nb₂O₅, SrTa₂O₆, LaLuO₃ and a bismuth borate.", "electronic_dielectric_constant": 2.14, "static_dielectric_constant": 4.97, "mean_born_charges_e": {"B": 1.95, "Na": 1.07, "O": -1.56, "Si": 3.03}}, "run_times": ["r²SCAN+rVV10 relaxation, perturbation theory with a field and Allen–Feldman sums in our DFT code (101 atoms): 445 s on 16 vCPUs (AMD EPYC)."]}